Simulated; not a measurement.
{"formula": "Ba5Hg2Sb4O2", "space_group": "C2/m", "property": "Mössbauer parameters", "of": {"nucleus": "121Sb"}, "method": {"name": "r²SCAN+rVV10", "program": "dft", "known_error": "In our tests its isomer shifts missed 16 measured ones by 0.5 mm/s on average, and its quadrupole couplings missed 83 measured ones of various elements, three of them Sb's, by 10% in the median."}, "notes": ["The parameters are for atoms at rest. Velocities are for the γ ray of 37.13 keV. The coupling is eQVzz, for the ground level's tabulated quadrupole moment Q of −543 mb (Stone, IAEA, INDC(NDS)-0833, 2021). A site's number counts its element's sites in the structure's order.", "The isomer shift is against InSb, from the density at the nucleus by a straight line that is fitted to the measured shifts of 16 sites. In our tests that line put InSb itself at +0.47 mm/s, and not at zero. How well it ranks similar crystals hasn't been tested.", "Spin–orbit coupling is left out, which can move the gradients at and beside Hg and Sb. In our tests it moved some heavy elements' by next to nothing, and Bi's in Bi₂Se₃ by over half.", "Where the asymmetry is near 1, the signs and Vzz's axis say little."], "caution": "The crystal's structure or ground state is in some doubt; see the notes after the results.", "structure": {"cell": {"a": 17.016, "b": 5.003, "c": 12.271, "beta": 133.32}, "sites": [["Ba", "2a", 0, 0, 0], ["Ba", "4i", 0.0335, 0, 0.7096], ["Ba", "4i", 0.3042, 0, 0.6502], ["Hg", "4i", 0.2591, 0, 0.1272], ["Sb", "4i", 0.3658, 0, 0.0134], ["Sb", "4i", 0.3925, 0, 0.4388], ["O", "4i", 0.1258, 0, 0.3097]], "relaxed_in": "r²SCAN+rVV10", "starting_structure": "a calculated one, made by putting other elements into a structure from the Materials Project or the Crystallography Open Database and relaxing it with the learned potential PET-OMat"}, "values": {"sites": {"Sb1": {"isomer_shift_mm_per_s": 0.37, "quadrupole_coupling_mm_per_s": -5.11, "Vzz_1e21_V_per_m2": 11.7, "asymmetry": 0.28, "Vzz_axis": "along b"}, "Sb2": {"isomer_shift_mm_per_s": 0.16, "quadrupole_coupling_mm_per_s": 15.66, "Vzz_1e21_V_per_m2": -35.7, "asymmetry": 0.95, "Vzz_axis": "along b"}}, "mean_isomer_shift_mm_per_s": 0.27}, "ground_state": {"method": "r²SCAN+rVV10", "program": "dft", "energy_above_hull_meV_per_atom": 0, "magnetic_order": "none"}, "notes_on_the_results": {"notes": ["By Löwdin's projections, Sb1's valence shell holds 1.62 s and 4.01 p electrons, of which the p orbital along the axis of Vzz holds 1.28 electrons, and the two across it 1.37 each on average; Sb2's valence shell holds 1.58 s and 3.72 p electrons, of which the p orbital along the axis of Vzz holds 1.45 electrons, and the two across it 1.13 each on average. These counts move charge from anions to cations, so they compare only between sites with like neighbours, and to about 0.03 electron. In our tests such counts followed large changes of a gradient, but not always those of about 10%. In a few test crystals an s electron was worth about −19 mm/s of shift, and a p electron +1.", "The remaining notes are on the crystal's structure and ground state.", "The ground state's bands, in r²SCAN+rVV10, touch or overlap only slightly, and that functional can close a real gap."]}, "run_times": {"this_property": ["r²SCAN+rVV10 single point with electric field gradients, 2 runs (13 atoms): 21 s (300 k-points) and 28 s (648 k-points) on 16 vCPUs (AMD EPYC).", "r²SCAN+rVV10 single point (13 atoms, 300 k-points): 24 s on 16 vCPUs (AMD EPYC).", "Together these used 19 vCPU-minutes."]}}